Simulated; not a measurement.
{"formula": "BaYGaS4", "space_group": "P2_1/m", "property": "spin–orbit splittings at the band edges", "method": {"name": "r²SCAN with spin–orbit coupling", "program": "dft", "known_error": "In our tests on 11 semiconductors with no atom heavier than tellurium, r²SCAN's split-off energies were typically 5% under the measured ones (in Carrier and Wei, arXiv:cond-mat/0403409), while its gaps are usually too narrow, and its spin splittings have had only one test against measurement (Sakano et al., arXiv:1205.3005)."}, "notes": ["The bands, and so the gap, were made self-consistent with spin–orbit coupling, with no atom moved.", "The crystal has an inversion, which with time reversal keeps every level twofold, so no band's spins are split.", "Coordinates of k are in the reciprocal axes of the conventional cell.", "The remaining notes are on the crystal's structure and ground state.", "The gap in r²SCAN+rVV10 is typically 20 to 30% too narrow, by our tests."], "structure": {"cell": {"a": 6.471, "b": 6.64, "c": 8.386, "beta": 107.94}, "sites": [["Ba", "2e", 0.2484, 0.25, 0.4388], ["Y", "2e", 0.2754, 0.25, 0.946], ["Ga", "2e", 0.7292, 0.25, 0.8237], ["S", "2e", 0.924, 0.25, 0.644], ["S", "2e", 0.9484, 0.25, 0.0868], ["S", "4f", 0.4895, 0.508, 0.7811]], "relaxed_in": "r²SCAN+rVV10", "starting_structure": "a calculated one from the Alexandria database"}, "values": {"r²SCAN_gap_without_the_coupling_eV": 2.13, "r²SCAN_gap_with_the_coupling_eV": 2.13, "valence_top_at": "Γ", "conduction_bottom_at": "zone-boundary point k = (0.5, 0, 0)", "valence_spin_splitting_meV": 0, "valence_spin_splitting_coefficient_α_eV_Å": 0, "conduction_spin_splitting_meV": 0, "conduction_spin_splitting_coefficient_α_eV_Å": 0}, "ground_state": {"method": "r²SCAN+rVV10", "program": "dft", "energy_above_hull_meV_per_atom": 58, "magnetic_order": "none"}, "notes_on_the_results": {"notes": ["Without the coupling, neither edge is a threefold level that lies clear of the other bands, so no split-off energy is given."]}, "run_times": {"this_property": ["r²SCAN single point (14 atoms, 30 k-points): 9 s on 4 vCPUs (AMD EPYC).", "r²SCAN single point (14 atoms, 120 k-points): 9 s on 16 vCPUs (AMD EPYC).", "r²SCAN single point with band energies (14 atoms, 30 k-points, bands at 76 k-points): 10 s on 16 vCPUs (AMD EPYC).", "r²SCAN single point with band energies (14 atoms, 30 k-points, bands at 21 k-points): 13 s on 4 vCPUs (AMD EPYC).", "r²SCAN+SOC single point with band energies (14 atoms, 30 k-points, with a search for the band edges over many further k-points): 14 s on 16 vCPUs (AMD EPYC).", "Together these used 10 vCPU-minutes."]}}